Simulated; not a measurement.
{"formula": "C16H15AgClN3", "space_group": "P-1", "property": "band gap", "method": {"name": "HSE06, without phonons or spin–orbit coupling, but for the values that name the coupling", "program": "dft", "known_error": ""}, "notes": ["Coordinates of k are in the reciprocal axes of the conventional cell."], "values": {"band_gap_eV": 3.52, "gap_type": "indirect, but nearly direct", "valence_top_at": "zone-boundary point k = (0.5, 0, −0.5)", "conduction_bottom_at": "zone-boundary point k = (0.5, 0, 0)", "least_direct_gap_eV": 3.53, "least_direct_gap_at": "zone-boundary point k = (0.5, 0, −0.5)", "band_gap_with_spin_orbit_eV": 3.51}, "structure": {"cell": {"a": 5.941, "b": 11.544, "c": 11.872, "alpha": 111.15, "beta": 102.41, "gamma": 90.87}, "sites": [["Ag", "2i", 0.1751, 0.4972, 0.1208], ["C", "2i", 0.0134, 0.1581, 0.4802], ["C", "2i", 0.0325, 0.3182, 0.0036], ["C", "2i", 0.0179, 0.966, 0.26], ["C", "2i", 0.1497, 0.7587, 0.99], ["C", "2i", 0.1872, 0.9803, 0.7255], ["C", "2i", 0.1878, 0.8839, 0.614], ["C", "2i", 0.2174, 0.1039, 0.4639], ["C", "2i", 0.2206, 0.0069, 0.3534], ["C", "2i", 0.273, 0.274, 0.8452], ["C", "2i", 0.2905, 0.3558, 0.3723], ["C", "2i", 0.2598, 0.6135, 0.8012], ["C", "2i", 0.2919, 0.7297, 0.8989], ["C", "2i", 0.4, 0.2093, 0.1797], ["C", "2i", 0.4328, 0.3253, 0.2775], ["C", "2i", 0.3948, 0.5869, 0.7151], ["C", "2i", 0.4654, 0.8176, 0.9069], ["N", "2i", 0.0267, 0.8687, 0.1462], ["N", "2i", 0.1022, 0.2442, 0.9042], ["N", "2i", 0.1819, 0.8707, 0.0833], ["H", "2i", 0.0082, 0.2344, 0.5656], ["H", "2i", 0.1262, 0.2969, 0.3372], ["H", "2i", 0.1265, 0.5429, 0.7917], ["H", "2i", 0.1964, 0.2488, 0.7467], ["H", "2i", 0.255, 0.4536, 0.4006], ["H", "2i", 0.2664, 0.1391, 0.1707], ["H", "2i", 0.3425, 0.0115, 0.8002], ["H", "2i", 0.3207, 0.3742, 0.8892], ["H", "2i", 0.3451, 0.8399, 0.6014], ["H", "2i", 0.3746, 0.1384, 0.537], ["H", "2i", 0.3756, 0.9615, 0.3386], ["H", "2i", 0.3832, 0.3414, 0.4558], ["H", "2i", 0.4262, 0.2256, 0.8579], ["H", "2i", 0.3685, 0.4953, 0.6416], ["H", "2i", 0.4949, 0.9078, 0.9825], ["Cl", "2i", 0.3151, 0.6875, 0.2881]], "relaxed_in": "r²SCAN+rVV10", "starting_structure": "a measured one from the Crystallography Open Database"}, "ground_state": {"method": "r²SCAN+rVV10", "program": "dft", "energy_above_hull_meV_per_atom": 253, "band_gap_eV": 2.61, "magnetic_order": "none"}, "notes_on_the_results": {"notes": ["At their nearest, the two edges' k-points lie 0.29 Å⁻¹ apart.", "The gap with spin–orbit coupling is HSE06's, less the 0.01 eV that the coupling takes from the gap in r²SCAN on this structure.", "The remaining notes are on the crystal's structure and ground state.", "Its volume ends 6% smaller than in the measured structure from which it began. The calculation leaves out thermal and zero-point expansion."]}, "run_times": {"this_property": ["HSE06 single point with band energies (72 atoms, 12 k-points, bands at 4 k-points): 48 s on 32 vCPUs (Intel Xeon).", "r²SCAN single point, 2 runs (72 atoms): 21 s (16 k-points) and 34 s (60 k-points) on 16 vCPUs (Intel Xeon).", "r²SCAN single point with band energies, 2 runs (72 atoms, 16 k-points): 21 s (bands at 29 k-points) and 59 s (bands at 68 k-points) on 16 vCPUs (Intel Xeon).", "r²SCAN+SOC single point with band energies (72 atoms, 16 k-points, with a search for the band edges over many further k-points): 80 s on 16 vCPUs (Intel Xeon).", "Together these used 83 vCPU-minutes.", "Of these, the runs added for a study of the band edges with spin–orbit coupling (methods run: r²SCAN, r²SCAN+SOC) used 57 vCPU-minutes.", "A calculation may also rest on runs that weren't added for it."]}}